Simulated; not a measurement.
{"formula": "Ag2MgSnS4", "space_group": "I-4", "property": "Seebeck coefficient against doping and temperature", "of": {"carriers": "holes"}, "method": {"name": "Boltzmann equation at a constant relaxation time, on r²SCAN's bands with spin–orbit coupling", "program": "The DFT code and BoltzTraP2 26.3.1"}, "notes": ["BoltzTraP2 interpolated the bands from 133 k-points that symmetry leaves distinct, and misses further points near the edges by about 1 meV.", "Each mass is that of one parabolic band with as many holes and the same conductivity or Seebeck coefficient.", "The values without an axis are for grains of all orientations side by side.", "While one sign of carrier conducts, the coefficient depends on how the relaxation time changes with energy, and not on its length. The second set of values has scattering in proportion to the density of states, which in doped crystals missed measurements by more, nearly always falling short, and sometimes had the wrong sign.", "Doping only moves the Fermi level in the static crystal's bands, which is crude at 10²¹ per cm³. Phonon drag and polarons are left out, and whether the crystal can be so doped or so heated isn't calculated.", "The remaining notes are on the crystal's structure and ground state.", "r²SCAN puts Cu's and Ag's filled d levels too high, so such a compound's gap is typically 0.6 to 1.1 eV too narrow, and can close."], "caution": "Some of these results are doubtful; see the notes after them.", "values": {"net_doping_per_cm3": [1e+18, 1e+19, 1e+20, 1e+21], "seebeck_coefficient_microvolt_per_K": {"300 K": [556, 362, 197, 85], "600 K": [703, 506, 314, 151], "900 K": [761, 576, 380, 198]}, "seebeck_coefficient_with_scattering_by_density_of_states_microvolt_per_K": {"300 K": [441, 248, 88, 20], "600 K": [580, 383, 196, 60], "900 K": [331, 463, 274, 110]}, "seebeck_coefficient_by_axis_microvolt_per_K": {"a": {"300 K": [587, 392, 216, 85], "600 K": [715, 518, 324, 154], "900 K": [768, 583, 386, 202]}, "c": {"300 K": [524, 331, 171, 83], "600 K": [684, 487, 298, 148], "900 K": [750, 564, 369, 191]}}, "conductivity_over_relaxation_time_1e18_per_ohm_m_s": {"300 K": [0.023, 0.22, 2.0, 14], "600 K": [0.015, 0.15, 1.5, 12], "900 K": [0.012, 0.12, 1.2, 10]}, "conductivity_over_relaxation_time_by_axis_1e18_per_ohm_m_s": {"a": {"300 K": [0.017, 0.17, 1.7, 14], "600 K": [0.014, 0.14, 1.4, 12], "900 K": [0.011, 0.11, 1.1, 9.8]}, "c": {"300 K": [0.033, 0.32, 2.5, 15], "600 K": [0.018, 0.18, 1.7, 13], "900 K": [0.013, 0.13, 1.3, 11]}}, "undoped_seebeck_coefficient_microvolt_per_K": {"900 K": -563}, "undoped_seebeck_coefficient_with_scattering_by_density_of_states_microvolt_per_K": {"900 K": -682}, "undoped_seebeck_coefficient_by_axis_microvolt_per_K": {"a": {"900 K": -569}, "c": {"900 K": -552}}, "undoped_conductivity_over_relaxation_time_1e18_per_ohm_m_s": {"900 K": 0.0033}, "undoped_conductivity_over_relaxation_time_by_axis_1e18_per_ohm_m_s": {"a": {"900 K": 0.0032}, "c": {"900 K": 0.0034}}, "undoped_carriers_of_each_sign_per_cm3": {"900 K": 2.9e+16}, "fermi_level_below_the_valence_band_top_eV": {"300 K": [-0.1, -0.03, 0.04, 0.15], "600 K": [-0.28, -0.16, -0.03, 0.11], "900 K": [-0.49, -0.31, -0.13, 0.07]}, "conductivity_mass_in_electron_masses": {"300 K": [1.2, 1.3, 1.4, 1.9], "600 K": [1.8, 1.8, 1.9, 2.3], "900 K": [2.4, 2.4, 2.4, 2.8]}, "seebeck_mass_in_electron_masses": {"300 K": [1.6, 1.7, 2.0, 3.0], "600 K": [2.5, 2.5, 2.6, 3.1], "900 K": [2.9, 2.9, 3.0, 3.1]}, "highest_power_factor_over_relaxation_time_1e10_W_per_m_K2_s": {"300 K": 11, "600 K": 28, "900 K": 40}, "doping_at_that_power_factor_per_cm3": {"300 K": 6e+20, "600 K": 1e+21, "900 K": 1e+21}, "seebeck_coefficient_at_that_power_factor_microvolt_per_K": {"300 K": 106, "600 K": 151, "900 K": 198}, "gap_of_these_bands_eV": 1.25}, "structure": {"cell": {"a": 5.84, "c": 11.214}, "sites": [["Ag", "2a", 0, 0, 0], ["Ag", "2c", 0, 0.5, 0.25], ["Mg", "2b", 0, 0, 0.5], ["Sn", "2d", 0, 0.5, 0.75], ["S", "8g", 0.2306, 0.254, 0.6254]], "relaxed_in": "r²SCAN", "starting_structure": "a calculated one from the Alexandria database"}, "ground_state": {"method": "r²SCAN", "program": "dft", "energy_above_hull_meV_per_atom": 5, "magnetic_order": "none"}, "notes_on_the_results": {"notes": ["The undoped crystal's own electrons and holes change the coefficient by 10 μV/K or more up to 10¹⁸ per cm³ at 900 K, and the second set's often at heavier doping and lower temperature too. Those values hang on the gap, and on giving electrons and holes the same relaxation time. r²SCAN usually makes a gap too narrow. HSE06 gives these bands a gap of 1.94 eV.", "The bands have a gap of 1.25 eV, against a gap of 1.26 eV without spin–orbit coupling.", "Within 0.3 eV of their top, the valence bands have maxima at Γ (one valley), at Γ (one valley, 0.20 eV lower) and at Γ (one valley, 0.23 eV lower).", "The undoped values hang on the gap, and the coefficient above all on the assumption that electrons and holes have the same relaxation time. At 900 K they hold only for a perfect crystal, since a real one's defects can outnumber so few carriers. At 300 and 600 K the gap is too wide for the sums to give them.", "The highest power factor is sought among the dopings of 10¹⁷ to 10²¹ per cm³ that give the coefficient the carriers' own sign, and leave the Fermi level within 0.5 eV of the gap. At 600 and 900 K it is still rising at one of those limits."], "on_the_method": {"known_error": "In our only tests with gaps over 1 eV in r²SCAN, on three oxides and TiCoSb, whose gaps reach 2.2 eV, it fell short of all 14 measured coefficients, typically by a third."}}, "run_times": {"this_property": ["r²SCAN+SOC single point with band energies, 3 runs (8 atoms, 4×4×4 k-mesh): from 16 s (bands at 34 k-points) to 22 s (bands at 90 k-points) on 16 vCPUs (AMD EPYC), summing to 54 s.", "BoltzTraP2, band interpolation and Boltzmann transport (8 atoms, 14 bands, 133 irreducible k-points): 7 s on 4 vCPUs (AMD EPYC).", "BoltzTraP2, band interpolation and search for valleys (8 atoms, 14 bands, 133 irreducible k-points): 3 s on 4 vCPUs (AMD EPYC).", "Together these used 15 vCPU-minutes."]}}